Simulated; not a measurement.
{"formula": "Ga2S3", "space_group": "Cc", "property": "Seebeck coefficient against doping and temperature", "of": {"carriers": "electrons"}, "method": {"name": "Boltzmann equation at a constant relaxation time, on HSE06's bands with spin–orbit coupling, as our own script fitted them to its levels and r²SCAN's", "program": "The DFT code and BoltzTraP2 26.3.1", "known_error": "In our only tests with gaps over 1 eV in r²SCAN, on three oxides and TiCoSb, whose gaps reach 2.2 eV, it fell short of all 14 measured coefficients, typically by a third."}, "notes": ["BoltzTraP2 interpolated the bands from 324 k-points that symmetry leaves distinct, and misses further points near the edges by about 1 meV.", "Each mass is that of one parabolic band with as many electrons and the same conductivity or Seebeck coefficient.", "The values without an axis are for grains of all orientations side by side. In so low a symmetry the axes are the conductivity's principal ones, which are found anew at each doping and temperature.", "While one sign of carrier conducts, the coefficient depends on how the relaxation time changes with energy, and not on its length. The second set of values has scattering in proportion to the density of states, which in doped crystals missed measurements by more, nearly always falling short, and sometimes had the wrong sign.", "Doping only moves the Fermi level in the static crystal's bands, which is crude at 10²¹ per cm³. Phonon drag and polarons are left out, and whether the crystal can be so doped or so heated isn't calculated.", "The remaining notes are on the crystal's structure and ground state.", "A crystal with this formula and space group has been made, but this one began from another, predicted structure, and needn't have the same arrangement of atoms.", "The gap in r²SCAN is typically 20 to 30% too narrow, by our tests."], "caution": "Some of these results are doubtful; see the notes after them.", "values": {"net_doping_per_cm3": [1e+18, 1e+19, 1e+20, 1e+21], "seebeck_coefficient_microvolt_per_K": {"300 K": [-327, -147, -46, null], "600 K": [-424, -234, -108, null], "900 K": [-506, -315, -171, -93]}, "seebeck_coefficient_with_scattering_by_density_of_states_microvolt_per_K": {"300 K": [-275, -105, -6, null], "600 K": [-362, -173, -22, null], "900 K": [-416, -222, -53, 2]}, "seebeck_coefficient_by_axis_microvolt_per_K": {"best conducting": {"300 K": [-329, -149, -51, null], "600 K": [-430, -241, -126, null], "900 K": [-526, -336, -198, -107]}, "second": {"300 K": [-327, -146, -45, null], "600 K": [-422, -232, -101, null], "900 K": [-497, -304, -153, -69]}, "third": {"300 K": [-325, -145, -38, null], "600 K": [-416, -225, -84, null], "900 K": [-482, -288, -131, -62]}}, "conductivity_over_relaxation_time_1e18_per_ohm_m_s": {"300 K": [0.1, 0.98, 7.9, null], "600 K": [0.093, 0.91, 7.6, null], "900 K": [0.082, 0.8, 6.9, 45]}, "conductivity_over_relaxation_time_by_axis_1e18_per_ohm_m_s": {"best conducting": {"300 K": [0.13, 1.2, 11, null], "600 K": [0.12, 1.2, 11, null], "900 K": [0.11, 1.1, 10, 89]}, "second": {"300 K": [0.095, 0.92, 7.3, null], "600 K": [0.087, 0.85, 6.9, null], "900 K": [0.075, 0.73, 6.0, 30]}, "third": {"300 K": [0.081, 0.78, 5.8, null], "600 K": [0.072, 0.7, 5.2, null], "900 K": [0.06, 0.58, 4.4, 16]}}, "fermi_level_above_the_conduction_band_bottom_eV": {"300 K": [-0.03, 0.05, 0.25, null], "600 K": [-0.12, 0.01, 0.22, null], "900 K": [-0.24, -0.06, 0.18, 0.5]}, "conductivity_mass_in_electron_masses": {"300 K": [0.28, 0.29, 0.36, null], "600 K": [0.3, 0.31, 0.37, null], "900 K": [0.34, 0.35, 0.41, 0.62]}, "seebeck_mass_in_electron_masses": {"300 K": [0.27, 0.28, 0.33, null], "600 K": [0.29, 0.3, 0.43, null], "900 K": [0.37, 0.38, 0.53, 1.1]}, "highest_power_factor_over_relaxation_time_1e10_W_per_m_K2_s": {"300 K": 7.8, "600 K": 23, "900 K": 40}, "doping_at_that_power_factor_per_cm3": {"300 K": 7e+20, "600 K": 7e+20, "900 K": 7e+20}, "seebeck_coefficient_at_that_power_factor_microvolt_per_K": {"300 K": -44, "600 K": -81, "900 K": -106}, "with_a_coefficient_of_at_least_100_microvolt_per_K": {"highest_power_factor_over_relaxation_time_1e10_W_per_m_K2_s": {"300 K": 2.1, "600 K": 17}, "doping_at_that_power_factor_per_cm3": {"300 K": 1e+19, "600 K": 3e+20}, "seebeck_coefficient_at_that_power_factor_microvolt_per_K": {"300 K": -137, "600 K": -100}}, "gap_of_these_bands_eV": 3.08}, "structure": {"cell": {"a": 6.416, "b": 11.271, "c": 6.377, "beta": 108.69}, "sites": [["Ga", "4a", 0, 0.0841, 0], ["Ga", "4a", 0.0325, 0.2531, 0.5038], ["S", "4a", 0.1381, 0.413, 0.3655], ["S", "4a", 0.1489, 0.251, 0.8872], ["S", "4a", 0.1527, 0.0795, 0.3826]], "relaxed_in": "r²SCAN", "starting_structure": "a calculated one from the Materials Project"}, "ground_state": {"method": "r²SCAN", "program": "dft", "energy_above_hull_meV_per_atom": 0, "magnetic_order": "none"}, "notes_on_the_results": {"notes": ["The bands are r²SCAN's, corrected by a fit to HSE06's own levels at 41 k-points. Near the edges the fit misses a point that is left out of it by about 4 meV, on average.", "The bands have a gap of 3.08 eV, against a gap of 2.46 eV in r²SCAN with spin–orbit coupling.", "Within 0.3 eV of their bottom, the conduction bands have minima at Γ (one valley).", "A null Seebeck coefficient at one doping is where the Fermi level would lie over 0.5 eV beyond the gap, which wasn't calculated.", "The highest power factor is sought among the dopings of 10¹⁷ to 10²¹ per cm³ that give the coefficient the carriers' own sign, and leave the Fermi level within 0.5 eV of the gap. At 300 and 600 K its coefficient is under 100 μV/K in size, so the carriers' own conduction of heat would leave a poor thermoelectric."]}, "run_times": {"this_property": ["r²SCAN+SOC single point with band energies, 7 runs (10 atoms, 36 k-points): from 11 s (bands at 10 k-points) to 47 s (bands at 106 k-points) on 16 vCPUs (Intel Xeon), summing to 3.4 min.", "Gaussian-process model of a hybrid's correction to the bands, 3 runs: 3 s each on 4 vCPUs (Intel Xeon), summing to 9 s.", "HSE06+SOC single point with band energies, 2 runs (10 atoms, 3×3×3 k-mesh, light settings): 4.0 min (bands at 13 k-points) and 4.3 min (bands at 18 k-points) on 16 vCPUs (Intel Xeon).", "BoltzTraP2, band interpolation and Boltzmann transport (10 atoms, 18 bands, 324 irreducible k-points): 8 s on 4 vCPUs (Intel Xeon).", "BoltzTraP2, band interpolation and search for valleys (10 atoms, 18 bands, 324 irreducible k-points): 4 s on 4 vCPUs (Intel Xeon).", "Together these used 3.1 vCPU-hours."]}}